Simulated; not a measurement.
{"formula": "SrWO4", "space_group": "I4_1/a", "property": "relaxed structure and ground state", "method": {"name": "RPBE", "program": "dft", "in_general": "The crystal is relaxed with density functional theory in a plane-wave PAW code, using RPBE, a GGA functional, with spin. DFT starts from a learned potential's guess (PET-MAD or PET-OMat) where that lies near the starting structure, and from the starting structure too where the guess goes far. A few collinear magnetic orders are tried wherever a moment survives, and the relaxation keeps the starting symmetry unless such an order lowers it. All this is at 0 K, for perfectly ordered crystals, without zero-point energy, spin–orbit coupling, a Hubbard U or long-range dispersion forces."}, "values": {"volume_Å3_per_atom": 16.07, "density_g_per_cm3": 5.78, "formation_energy_eV_per_atom": -2.562, "band_gap_eV": 4.5, "least_direct_gap_eV": 4.5, "magnetic_order": "none"}, "structure": {"origin_choice": 2, "cell": {"a": 5.571, "c": 12.424}, "sites": [["Sr", "4a", 0, 0.25, 0.125], ["W", "4b", 0, 0.25, 0.625], ["O", "16f", 0.1299, 0.0131, 0.7049]], "relaxed_in": "RPBE", "starting_structure": "a calculated one from the Materials Project", "before_relaxation": {"space_group": "I4_1/a", "origin_choice": 2, "cell": {"a": 5.44, "c": 11.94}, "sites": [["Sr", "4a", 0, 0.25, 0.125], ["W", "4b", 0, 0.25, 0.625], ["O", "16f", 0.1422, 0.0144, 0.708]]}}, "notes_on_the_results": {"notes": ["Relaxed SrWO₄: space group I4_1/a, 12 atoms in the primitive cell, 16.07 Å³ per atom, 5.78 g/cm³", "Neighbours: Sr has 8 O (4 at 2.67 and 4 at 2.72 Å) [SrO₈ triangular dodecahedron]. W has 4 O at 1.80 Å [WO₄ tetrahedron]. O has 1 W at 1.80 Å and 2 Sr at 2.67 and 2.72 Å. The shortest Sr–W distance is 3.94 Å.", "Formation energy: −2.562 eV per atom, from fcc Sr (space group Fm-3m, ferromagnetic in RPBE, unlike the real metal), bcc W (space group Im-3m) and O₂ molecules.", "Magnetism: no moments survive from a start with parallel spins.", "Band gap (RPBE): 4.50 eV, direct, at Γ."]}, "run_times": {"this_calculation": ["RPBE single point, 2 runs (12 atoms): 5 s (200 k-points) and 15 s (75 k-points, spin-polarised) on 4 vCPUs.", "RPBE relaxation (12 atoms, 75 k-points, 7 steps): 7 s on 4 vCPUs (AMD EPYC).", "RPBE single point with band energies, 2 runs (12 atoms, 4×4×4 k-mesh): 5 s (bands at 44 k-points) and 10 s (bands at 3 k-points) on 4 vCPUs.", "Together these used 2.8 vCPU-minutes."]}}